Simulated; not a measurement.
{"formula": "YMg2Al5", "space_group": "I4/mmm", "property": "optical response and colour of a metal", "method": {"name": "r²SCAN", "program": "dft", "known_error": "In our tests on 21 metals, its reflectance near 633 nm missed the measured one by 4 percentage points in the median, but by 19 to 28 in copper, TiN and AuAl₂, and in an earlier test by 38 in VN."}, "notes": ["The spectrum is that of independent particles, without local fields or spin–orbit coupling. The free electrons' damping isn't calculated, but taken as 0.1 eV. The transitions between bands are smeared by 0.1 eV, and their lifetimes, which would smooth peaks and dips, are left out.", "A reflectance is a flat surface's at normal incidence, and the colour is that of its mirror reflection in daylight. They and ε are means over polarisations. The film is free-standing and has that mean ε, and the sunlight is AM1.5G. The sphere is far smaller than the wavelength, and a value for a range is a mean over photon energy.", "The lowest plasmon is taken as the first energy at which ε₁ rises through zero with an ε₂ under 2, or under 5 if that zero is sharp. The strongest peak of energy loss can lie far higher. Over 8 eV ε₁ often grazes zero, so the plasmon can be many eV wide, and another zero could have counted. Its energy hasn't been tested against measurement."], "values": {"unscreened_plasma_energy_of_free_electrons_eV": 5.59, "least_unscreened_plasma_energy_over_polarisations_eV": 5.5, "polarisation_of_plasmon_and_onset": "none, as they are those of the mean ε", "lowest_plasmon_eV": 14.29, "interband_onset_eV": null, "reflectance_percent": {"450 nm": 70, "550 nm": 70, "633 nm": 68, "650 nm": 68}, "permittivity_at_633_nm": {"ε1": -9.3, "ε2": 32}, "interband_ε2": {"0.5 eV": 95, "0.75 eV": 72, "1 eV": 54, "1.25 eV": 44, "1.5 eV": 34, "2 eV": 32, "3 eV": 18, "5 eV": 3.6}, "plasmonic_quality_−ε1/ε2_at_633_nm": 0.29, "colour_CIELAB": {"L*": 87, "a*": -2, "b*": -1, "C*": 2}, "sunlight_absorbed_by_an_opaque_piece_percent": 28, "daylight_through_a_10_nm_film_percent": 12, "width_of_hyperbolic_range_eV": 0.0, "absorption_of_a_small_sphere_in_water_um2_per_um3": {"400 to 700 nm": 8.9, "700 to 1350 nm": 3.3}, "mean_interband_ε2_from_800_to_2500_nm": 59}, "structure": {"cell": {"a": 4.213, "c": 17.226}, "sites": [["Y", "2a", 0, 0, 0], ["Mg", "4e", 0, 0, 0.2471], ["Al", "2b", 0, 0, 0.5], ["Al", "8g", 0, 0.5, 0.1267]], "relaxed_in": "r²SCAN", "starting_structure": "a calculated one from the Alexandria database"}, "ground_state": {"method": "r²SCAN", "program": "dft", "energy_above_hull_meV_per_atom": 74, "magnetic_order": "none"}, "notes_on_the_results": {"notes": ["The free electrons' plasma energy is 5.59 eV (5.5 across c and 5.8 along c). With the transitions between bands, the lowest plasmon lies at 14.29 eV, where the mean ε₁ rises through zero and ε₂, with the free electrons' part, is 0.08.", "The mean ε₂ of the transitions between bands is already over 1 at 0.3 eV, the lowest energy that is looked at, so no onset is given. A clear window, in which it stays under 1 just above the plasmon, is looked for only where the plasmon lies under 5 eV.", "At 633 nm, depending on the polarisation, it reflects 65% across c and 73% along c, a contrast of 8 points.", "The absorption of a small sphere of it in water has no strong, clear peak between 0.5 and 5 eV, but rises to 80 μm² per μm³ by 5 eV. The sphere's plasmon needs ε₁ near −3.5 and a small ε₂."]}, "run_times": {"this_property": ["r²SCAN single point with independent-particle optics (8 atoms, 400 k-points, 200-point k-mesh for the optics, 76 bands, k·p interpolation between the k-points): 29 s on 4 vCPUs (AMD EPYC)."]}}